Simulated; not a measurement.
{"fragment": "COOH", "formula": "CHO2", "covered_by": "cymene*, 1 in the cell, or 0.6 a nm²", "abbreviations": {"cymene": "p-cymene, C10H14"}, "face": "Ru(0001)", "about": "Part of a network of reactions for the thermal atomic layer deposition of Ru on itself. The slab was cut from the crystal at rev-vdW-DF2's lattice (a = 2.711, c = 4.276 Å), and is 6.4 Å thick, with its lowest 50% of atoms held. In rev-vdW-DF2's tests of this slab with Cl, CO and an adatom, a finer k-mesh than the energies' moved an energy of adsorption by up to 0.01 eV (0.5%), a wider cell (where the site was the same) by 0.01 eV (0.6%), and more held layers by 0.07 eV (3.3%), where the percentages are of those energies' mean size.", "method": "Plane-wave PAW DFT in our DFT code. rev-vdW-DF2 made the structures and vibrations, from starts that learned potentials proposed, and r²SCAN+rVV10, optB88-vdW and RPBE are single points on those structures. optB88-vdW is close kin to rev-vdW-DF2, so their agreement shows little. RPBE has no dispersion, so it binds large fragments too weakly, to the slab and to each other. A star marks what is adsorbed. Energies are electronic, with no zero-point energy unless they say so. PET-MAD ran with D3 dispersion. The slab is Ru100, with its lowest 50 atoms held, in a cell of 1.59 nm² by 25 Å, with a dipole correction. Its k-mesh is 2×2 shifted for structures and 3×3 shifted for energies, which are extrapolated from a Gaussian smearing of 0.2 eV. Each energy had a search for lower electronic states. rev-vdW-DF2's also tested for a magnet, and the other methods have spin only where it found one. In a bond or a structure the slab's atoms are marked (s) and the layer's (l), and z is from the slab's highest atom under the layer alone. Atoms count as bonded within 1.22 times the sum of their covalent radii plus 0.1 Å, and hollows of different stacking aren't told apart. Wavenumbers are with the slab held still, so by the reduced mass the stretch of a bond to one of its atoms is too low, by up to about half where that atom is much the lighter. The layer is held still too, so the stretch of a heavy atom's bond to one of its light atoms can be several times too low. The layer's copies are spectators, and whatever the equation names is added to them. Every structure has that same count, which stay whole on the slab but are arranged anew, and its energy is taken against the layer alone, as its own search arranged it, which needn't be the lowest way. What is added can squeeze the spectators into the rest of a small cell, which can cost more than on a wide face at this coverage. Only a metal atom that is added, bare or in a complex, may bond to spectators, and not if one of its ligands is their like. Any other bond to one counts as another species, and so as another step. Whether such a layer would form, or last at a process's temperature, isn't tested here.", "the_layer_alone_in_rev-vdW-DF2": {"copies_by_their_bonds": {"C to 1 Ru (×5); H to 1 Ru": 1}}, "known_errors": ["Against 9 binding energies of H, O and small molecules on Ru, Rh and Ir, derived from measurements, the mean absolute error was 0.33 eV (29% of the mean size) in rev-vdW-DF2, 0.49 (43%) in r²SCAN+rVV10, 0.33 (29%) in optB88-vdW and 0.29 (25%) in RPBE. In rev-vdW-DF2, all of them were too strong. RPBE's error is mostly that of NH₃ and two alkanes, which it binds too weakly or not at all. In rev-vdW-DF2, 7 differences between them of over 0.2 eV (0.61 on average) were 25% off, and 100% had the right sign. So rev-vdW-DF2 missed our pass mark (0.2 eV and 25%, with differences under 50% off and 85% right in sign). Trends between faces are barely tested. No measured case had a halogen, a precursor or a large ligand, or was on Mo or a compound.", "That check is of clean faces. Among spectators only two values were checked, water's binding among O on Ru and CO's barrier to burning among O on Rh (with 0.44 of a layer, against the measured 0.5), and the mean absolute error was 0.18 eV (20% of the mean size) in rev-vdW-DF2, 0.33 (37%) in r²SCAN+rVV10, 0.18 (21%) in optB88-vdW and 0.27 (30%) in RPBE. These are too few for a pass.", "A lower arrangement may exist. A fragment that is no step's reactant has seldom had such a start.", "Of 161 random states and tops on covered faces, a search twice as long from another seed found one lower by over 0.1 eV for 29 (18%), by 1.12 eV at most, and only a higher one for 25. It found one for 1 of the 2 that had none.", "In 14 random cases with no spin in the narrower cells, VASP's r²SCAN+rVV10 gave the saddles' heights over their two ends within 0.008 eV of this program's on average (1.0% of their mean size), and 0.04 eV at worst."], "search": "The learned potential PET-MAD relaxed 73 starts, and then 32 changes to the lowest. Some were set aside, as it bonded to a spectator (6 starts); it broke up (1 start). Another learned potential relaxed the lowest again. DFT relaxed 4 of the proposed structures.", "reaction": "2 H2O(g) + CH4(g) → COOH* + 3.5 H2(g)", "its_energy_eV": {"covered": {"rev-vdW-DF2": 0.89, "r²SCAN+rVV10": 0.98, "optB88-vdW": 0.81, "RPBE": 1.83, "range": "1.02 eV, 90% of their mean size (0.17 eV without RPBE)", "signs": "agree"}, "clean": {"rev-vdW-DF2": 1.01, "r²SCAN+rVV10": 1.11, "optB88-vdW": 0.96, "RPBE": 1.88}}, "rise_from_the_clean_face_eV": {"rev-vdW-DF2": -0.13, "r²SCAN+rVV10": -0.13, "optB88-vdW": -0.14, "RPBE": -0.04, "range": "0.10 eV, 91% of their mean size (0.01 eV without RPBE)", "signs": "agree"}, "in_rev-vdW-DF2": {"bonded": "O to 1 Ru; C to 1 Ru", "bonded_on_the_clean_face": "O to 1 Ru; C to 1 Ru", "bonds_to_the_slab_Å": {"O1–Ru(s)": [2.17], "C2–Ru(s)": [2.03]}, "own_bonds_Å": {"O1–C2": 1.27, "C2–O3": 1.35, "O3–H4": 0.98}, "bader_charge_e": -0.45, "bader_charges_e": {"O1": -1.11, "C2": 1.17, "O3": -1.08, "H4": 0.57}, "work_function_eV": {"the_layer_alone": 4.25, "with_it": 4.36}, "wavenumbers_cm-1": "54 137 154 253 343 473 594 693 1101 1212 1416 3530", "to_the_nearest_spectators_Å": ["O1–H(l) 2.45"], "structure_Å": "O1 0.00 0.00 2.04; C2 0.63 -1.09 1.87; O3 1.01 -1.70 3.01; H4 1.48 -2.52 2.73; Ru(s) -0.33 0.53 -0.04; Ru(s) 1.03 -1.79 0.01; H(l) 0.37 2.38 2.51"}, "notes": ["Some of the clean face's values are from a cell of another width."], "run_times": ["a search for a fragment's layers with the learned potential PET-MAD (244 atoms): 3,726 s on 16 vCPUs (AMD EPYC).", "anneals by molecular dynamics, and relaxations with a learned potential, and not DFT (124 atoms): 136 s on one shared H100.", "relaxations with a learned potential, and not DFT, 2 runs (124 to 128 atoms): 2 s each on one shared H100.", "rev-vdW-DF2 relaxation of a slab in our DFT code, 9 runs (124 to 128 atoms): 252 to 509 s each on 16 vCPUs (AMD EPYC, Intel Xeon).", "a run of our DFT code that needed more memory, 2 runs (124 to 128 atoms): 637 to 922 s each on 16 vCPUs (AMD EPYC).", "rev-vdW-DF2 single point on a slab in our DFT code, with a search for lower electronic states, 2 runs (124 to 128 atoms): 344 to 693 s each on 32 vCPUs (AMD EPYC, Intel Xeon).", "a search for a fragment's poses with the learned potential PET-MAD (104 atoms): 451 s on 16 vCPUs (AMD EPYC).", "a search for a fragment's poses among spectators with the learned potential PET-MAD (128 atoms): 722 s on 16 vCPUs (Intel Xeon).", "r²SCAN+rVV10 single point on a slab in our DFT code, with a search for lower electronic states, 2 runs (124 to 128 atoms): 345 to 401 s each on 16 vCPUs (AMD EPYC).", "optB88-vdW single point on a slab in our DFT code, with a search for lower electronic states, 2 runs (124 to 128 atoms): 95 to 157 s each on 16 vCPUs (AMD EPYC).", "RPBE single point on a slab in our DFT code, with a search for lower electronic states, 2 runs (124 to 128 atoms): 77 to 144 s each on 16 vCPUs (AMD EPYC).", "rev-vdW-DF2 single point on a slab in our DFT code, with a search for lower electronic states (124 atoms): 85 s on 16 vCPUs (AMD EPYC).", "rev-vdW-DF2 force constants of an adsorbate by finite differences in our DFT code (128 atoms): 1,173 s on 16 vCPUs (AMD EPYC)."]}